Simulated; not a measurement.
{"formula": "SrGa2Al6", "space_group": "P4/mmm", "property": "Bader charges", "method": {"name": "r²SCAN, with Bader's analysis of the density", "program": "our DFT code", "known_error": "In our tests on over 100 crystals, our DFT code's and VASP's mean charges of an element differed by 0.01 e in the median, and by about 0.3 e at most, in perchlorates, where our DFT code's match a calculation with all the electrons."}, "notes": ["Sites are numbered by element in the order of the structure's list, and are given only where an element's atoms differ by 0.05 e or more.", "A Bader charge is not an oxidation state: in a salt it's usually smaller, and in an alloy it also counts how the atoms share the space.", "Our own script averages the atoms' charges, and gives any maximum of the density on a bond between two like atoms of a non-metal or metalloid to those atoms.", "Electrons between the atoms, as in an electride, count as an atom's unless the density has a maximum there."], "values": {"mean_charges_e": {"Sr": 1.32, "Ga": -1.56, "Al": 0.3}, "charges_of_unlike_sites_e": {"Al1": 0.09, "Al2": 0.06, "Al3": 0.41}, "mean_basin_volumes_Å3": {"Sr": 18.6, "Ga": 27.4, "Al": 15.9}}, "structure": {"cell": {"a": 4.166, "c": 9.733}, "sites": [["Sr", "1a", 0, 0, 0], ["Ga", "2h", 0.5, 0.5, 0.1348], ["Al", "1b", 0, 0, 0.5], ["Al", "1d", 0.5, 0.5, 0.5], ["Al", "4i", 0, 0.5, 0.3015]], "relaxed_in": "r²SCAN", "starting_structure": "a calculated one from the Alexandria database"}, "ground_state": {"method": "r²SCAN", "program": "our DFT code", "energy_above_hull_meV_per_atom": 73, "magnetic_order": "none"}, "run_times": {"this_property": ["Our DFT code, r²SCAN single point with Bader charges (9 atoms, 576 k-points): 18 s on 4 vCPUs (AMD EPYC)."]}}